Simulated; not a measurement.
{"formula": "YbBPO5", "space_group": "P3_221", "property": "refractive index and optical absorption", "method": {"name": "r²SCAN by independent particles, moved to HSE06's gap, without excitons, local fields, phonons or spin–orbit coupling", "program": "dft", "known_error": "We have no test on compounds of ytterbium, and in our tests on 54 other crystals with direct gaps over 1.2 eV, it missed the refractive index measured below the gap by 3% on average."}, "notes": ["The onsets share the error of HSE06's gap. In our tests on two compounds of divalent ytterbium, HSE06's gap without spin–orbit coupling was 0.3 and 0.85 eV narrower than the measured one.", "HSE06 puts ytterbium's filled 4f levels too high, so a gap that starts from them is too narrow, and far too narrow with the coupling.", "The remaining notes are on the crystal's structure and ground state.", "r²SCAN binds trivalent Yb too weakly, by about 0.6 eV for each Yb atom beyond its usual error, and divalent YbCl₂ by 0.4, in our tests against measurement.", "r²SCAN puts ytterbium's filled 4f states too high, so the real gap may be much wider than r²SCAN's.", "With spin–orbit coupling a gap in r²SCAN is usually too narrow, so it needn't be nearer the real one than the gap without."], "caution": "Some of these results are doubtful; see the notes after them.", "values": {"refractive_index_at_long_wavelengths": 1.7, "electronic_permittivity": 2.89, "refractive_index_at_589_nm": 1.72, "refractive_index_at_589_nm_by_polarisation": {"across c": 1.71, "along c": 1.73}, "birefringence_at_long_wavelengths": 0.012, "birefringence_at_589_nm": 0.013, "abbe_number": 52, "onset_of_direct_absorption_at_1_per_μm_eV": 4.84, "onset_above_band_gap_eV": 1.47, "onset_of_direct_absorption_at_10_per_μm_eV": 5.23, "direct_absorption_at_589_nm_per_μm": 0, "efficiency_of_an_ideal_solar_cell_0.5_μm_thick_by_direct_absorption_percent": 0.2}, "structure": {"cell": {"a": 6.678, "c": 6.721}, "sites": [["Yb", "3a", 0.3998, 0, "2/3"], ["B", "3a", 0.8986, 0, "2/3"], ["P", "3b", 0.4157, 0, "1/6"], ["O", "3b", 0.9522, 0, "1/6"], ["O", "6c", 0.1349, 0.5988, 0.6801], ["O", "6c", 0.1572, 0.3477, 0.9593]], "relaxed_in": "r²SCAN", "starting_structure": "a guess, made by putting other elements into another crystal's structure, and relaxing or resizing it with learned potentials"}, "ground_state": {"method": "r²SCAN", "program": "dft", "energy_above_hull_meV_per_atom": 71, "magnetic_order": "none"}, "notes_on_the_results": {"notes": ["The shift to HSE06's gap, of 2.58 eV, is probably set by d or f levels. It would then be false for the other transitions, and this spectrum far from the real one.", "Every transition is moved up by 2.58 eV, which makes the least direct gap 3.38 eV, as in HSE06. That is also its band gap, to within 0.02 eV.", "The transition across r²SCAN's least direct gap, at Γ, is forbidden or nearly so: its Kane energy 2|p|²/m is under 0.01 eV. No transition at that point up to 3.0 eV higher has a mean Kane energy of 1 eV.", "Direct absorption that is under 1 per μm, but can still matter in a thick piece, begins at the least direct gap of 3.38 eV.", "Some polarisation reaches 1 per μm at 4.78 eV, and at 4.94 eV all of them do, a spread of 0.16 eV. By axis, it is first reached at 4.78 eV across c and 4.94 eV along c.", "Up to 10 eV, the mean ε₂, smoothed by 0.1 eV, has peaks of 1.2 at 5.4 eV, 1.3 at 5.9 eV and 0.86 at 6.6 eV.", "The shift exceeds the gap that it corrects, so the strength of the absorption near the edge is uncertain. r²SCAN misplaces the f levels of Yb, so the transitions from or to them are unreliable.", "Spin–orbit coupling, which is left out, narrows the least direct gap by 0.66 eV, and may move the onsets by as much. The Abbe number would be lower, with the edge so near to blue light. A solar cell's efficiency could be far from this one."]}, "run_times": {"this_property": ["HSE06 single point with band energies (24 atoms, 4×4×4 k-mesh, bands at 2 k-points): 2.4 min on 16 vCPUs (Intel Xeon).", "r²SCAN single point with independent-particle optics (24 atoms, 144 k-points, 170 bands, k·p interpolation between the k-points): 71 s on 4 vCPUs (Intel Xeon).", "r²SCAN single point with independent-particle optics (24 atoms, 144 k-points, 1 k-point for the optics, 45 empty bands): 95 s on 4 vCPUs (Intel Xeon).", "Together these used 49 vCPU-minutes."]}}